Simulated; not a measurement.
{"formula": "La6FeNi2", "space_group": "P2_1/c", "property": "relaxed structure and formation energy", "method": {"name": "r²SCAN", "program": "dft", "known_error": "On magnetic metals in our tests, it missed measured formation enthalpies by 0.08 eV per atom and volumes by 2% on average. Its competing phases and elements may have used any of our builds. Put on one zero, their energies agreed within 0.13 meV per atom in nine of ten, but about one magnetic run in fifty ended in another state."}, "notes": ["A learned potential took the relaxation's first steps, and DFT finished it. No distortion of lower symmetry was looked for, except any that an order of spins or orbitals brings, so the crystal may be unstable against one.", "The hull is built from a list of measured and predicted phases of these elements, in the same method. Most of those were relaxed by a learned potential and then loosely by DFT, which in a few left the potential's cell as it was.", "In our tests the cohesive energies of 22 transition metals missed by 0.4 eV per atom on average, and a compound carries its elements' errors in proportion.", "The states at the Fermi level are averaged over about 0.1 eV.", "A label such as La1 counts that element's sites, in the structure's order.", "Our list of phases has no other structure of this formula, so none was compared.", "r²SCAN puts the magnetic metals Cr, Fe and Co too low in energy beside many of their compounds, so one that has been made can seem unstable, most of all where that element is among its competing phases. In our tests, the formation energies of CoSb, Co₂P, Zr₂Co, HfCo₂, FeGe, FeSi and Cr₃Si lay about 0.1 to 0.2 eV per atom above measured ones, but those of Pt's alloys with Cr or Fe (CrPt₃, FePt, FePt₃ and Fe₃Pt) lay about as far below."], "caution": "Some of these results are doubtful; see the notes after them.", "structure": {"cell": {"a": 6.752, "b": 7.306, "c": 12.231, "beta": 120.82}, "sites": [["La", "4e", 0.0919, 0.06, 0.2482], ["La", "4e", 0.2562, 0.6849, 0.0812], ["La", "4e", 0.3795, 0.1725, 0.0681], ["Fe", "2a", 0, 0, 0], ["Ni", "4e", 0.319, 0.1079, 0.7705]], "relaxed_in": "r²SCAN", "before_relaxation": {"source": "a calculated one from the Alexandria database", "space_group": "P2_1/c", "cell": {"a": 6.738, "b": 7.368, "c": 12.11, "beta": 120.65}, "sites": [["La", "4e", 0.092, 0.054, 0.2474], ["La", "4e", 0.2495, 0.6843, 0.0783], ["La", "4e", 0.3862, 0.1774, 0.0676], ["Fe", "2a", 0, 0, 0], ["Ni", "4e", 0.3236, 0.1103, 0.7711]]}}, "values": {"formation_energy_eV_per_atom": -0.01, "energy_above_hull_meV_per_atom": 138, "cohesive_energy_eV_per_atom": 4.18, "band_gap_eV": 0.0, "states_at_fermi_level_per_eV_per_atom": 1.02, "unenhanced_sommerfeld_coefficient_mJ_per_K2_per_mol_of_atoms": 2.41, "density_g_per_cm3": 6.45, "volume_Å3_per_atom": 28.79, "magnetic_order": "antiferromagnetic", "kind_of_order_is_decided_in_this_method": false, "net_moment_μB_per_formula_unit": 0.0, "dimensions_of_bonding": 3, "is_polar": false, "nearest_neighbours_Å": {"La–Fe": 2.58, "La–Ni": 2.81}, "neighbours": {"La1": "1 Fe at 2.80 Å, 2 Ni at 2.81 and 2.93 Å and 10 La at 3.70 to 4.05 Å", "La2": "1 Fe at 2.74 Å, 2 Ni at 2.91 and 3.02 Å and 11 La at 3.68 to 4.05 Å", "La3": "1 Fe at 2.58 Å, 3 Ni (1 at 2.85, 1 at 3.15 and 1 at 3.48 Å) and 9 La at 3.68 to 3.92 Å", "Fe": "6 La (2 at 2.58, 2 at 2.74 and 2 at 2.80 Å) [octahedron, angles 87 to 93°]", "Ni": "7 La at 2.81 to 3.48 Å"}, "lowest_mixture_of_other_formulas": [{"formula": "La3Ni", "space_group": "Pnma", "share_of_atoms": 0.889, "formation_energy_eV_per_atom": -0.167, "structure_is_from": "the Materials Project"}, {"formula": "Fe", "share_of_atoms": 0.111}], "energy_above_that_mixture_meV_per_atom": 138}, "notes_on_the_results": {"notes": ["The formation energy is relative to double hcp La, ferromagnetic bcc Fe and ferromagnetic fcc Ni.", "The magnetic order is undecided, since the lowest states are too close to rank with confidence. DFT often gives a metal weak moments that the real one lacks, so this one's may not be real."]}, "run_times": {"relaxation_and_ground_state": ["The learned potential PET-OMat, first guess at the structure, which DFT may not use (18 atoms): 9 s on 4 vCPUs (AMD EPYC).", "r²SCAN single point (18 atoms, 24 k-points, spin-polarised): 2.1 min on 4 vCPUs (Intel Xeon).", "r²SCAN single point, 22 runs: from 24 s (18 atoms, 72 k-points, light settings) to 9.3 min (36 atoms, 36 k-points, spin-polarised, light settings) on 16 vCPUs (Intel Xeon), summing to 83 min.", "r²SCAN relaxation, 5 runs (18 atoms, spin-polarised): from 3.1 min to 9.7 min (both of those: 72 k-points, 8 steps) on 16 vCPUs (Intel Xeon), summing to 33 min.", "r²SCAN single point, 3 runs (36 atoms, 36 k-points, spin-polarised, light settings): 4.5 to 16 min each on 16 vCPUs (Intel Xeon), summing to 32 min.", "r²SCAN single point with band energies (18 atoms, 180 k-points, bands at 249 k-points, spin-polarised): 12 min on 16 vCPUs (Intel Xeon).", "Together these used 43 vCPU-hours."]}}